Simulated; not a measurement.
{"series": "Selective deposition: PH₂(tBu) [(tert-butyl)phosphine] on each surface", "what_changes": "the surface", "about": "These values are gathered from the members' own records, and the series may have further members that aren't given here. A pair of members is compared in the methods that have both. The methods disagree on it if two put it in opposite orders, each by more than any stated margin, and it's otherwise too close to tell if one is within that margin. Signs are counted likewise. A percentage is null where the mean size is within the margin. Agreement between methods doesn't show that they're right.", "quantities": [{"quantity": "the whole molecule's adsorption energy, in eV", "methods_and_checks": ["Plane-wave PAW DFT on slabs in the DFT code. Learned potentials proposed the structures, r²SCAN+rVV10 converged them, and any other method is a single point on those. Energies have no zero-point terms. The fastest of the searched reactions is taken for each member, by transition-state theory at 250 °C and 10 Pa, so its sort can change along the series. No rate can exceed the gas's collisions with a site. A star marks what is bound to the surface, and an amorphous face is one small patch, whose sites may not be typical. A product can fall back until its by-product leaves, or until a further step uses it up, which is assumed to take a second. An H atom that splits off an arriving molecule on a metal is assumed not to return. This method's transition states missed our check against measurements: r²SCAN+rVV10 put 18 of 19, mostly of small molecules on silicon and metals, lower against the gas than experiments do, and was off by 0.38 eV on average (76% of their mean size, or 3.7 decades in a rate at 250 °C), and rev-vdW-DF2 by 0.30 eV (59%). A second check judged r²SCAN+rVV10's mean errors by pass marks that we fixed beforehand. Its measurements are mostly of small molecules, and its desorptions mostly of weakly bound ones, near 200 K. The 55 free-energy barriers to desorption from metals were 22% off, mostly too high, which passes, but is no better than guessing one value for all (rev-vdW-DF2 was 30% off, mostly too low, and misses). Without Au and Ag r²SCAN+rVV10's error is 32%, which would miss. The 31 on bare oxides and graphite were 18% off, which passes (rev-vdW-DF2 was 29% off, and misses). The 20 prefactors of desorption were 1.5 decades off, mostly too high, which only just passes, but is no better than guessing one value for all. The 16 free-energy barriers to a first reaction on metals were 26% off, mostly too low, which misses (rev-vdW-DF2 was 26% off, mostly too low, and misses). The 14 free-energy barriers to a layer's decomposition on metals were 51% off, mostly too high, which misses, and is no better than guessing one value for all (rev-vdW-DF2 was 50% off, and misses). The worst was four times too high, in a perfect layer that left its fragments no free site, and 3 more layers gave no value. The 10 chances that a precursor reacts at a collision were 4.2 decades off, too high in 8, which misses, and is no better than guessing one value for all (rev-vdW-DF2 was 4.0 decades off, too high in 8, and misses). About half of those references are our estimates from the dose that saturates a face, whereas the calculation is for its best site. The 12 chances that H₂ or CH₄ reacts at a collision with a metal were 1.6 decades off, too high in 12, which passes (rev-vdW-DF2 was 1.0 decades off, too high in 10, and passes). The 43 full layers' densities were 27% off, which misses. On metals the outcome was right for 42 of 43 molecules that react on heating, and 18 of 27 that leave whole, which misses. Another 5 of its slowest cases hadn't ended. No rate was checked for a precursor of Mo, Ru or Hf, on a native oxide, or for any precursor on a layer. These are calculated steps on ideal slabs, and no forecast of whether or where a film grows, even where the methods agree. A rule that we built on such steps called 22 of 50 published cases of selective deposition rightly (44%), where always saying “no selectivity” gets 25."], "members": [{"member": "Ge(100)-(2×1), with one H on each dimer atom", "note": "Our H-terminated Ge(100) is taken to keep all its H, but a dimer's loss of H₂ costs only 1.3 eV on average in r²SCAN+rVV10. So a hot face has some bare dimers, whose reactions are left out, and can outweigh those that are given.", "r²SCAN+rVV10": -0.34, "rev-vdW-DF2": -0.32, "optB88-vdW": -0.44, "HSE06-D3(BJ)": -0.48, "ωB97M-V": -0.45}, {"member": "Si(100)-(2×1), with one Cl on each dimer atom", "r²SCAN+rVV10": -0.29, "rev-vdW-DF2": -0.27, "optB88-vdW": -0.39, "HSE06-D3(BJ)": -0.32, "ωB97M-V": -0.33}, {"member": "Si(100)-(2×1), with one H on each dimer atom", "note": "Our H-terminated Si(100) is taken to keep all its H, but a dimer's loss of H₂ costs only 2.2 eV on average in r²SCAN+rVV10. So a hot face has some bare dimers, whose reactions are left out, and can outweigh those that are given.", "r²SCAN+rVV10": -0.33, "rev-vdW-DF2": -0.33, "optB88-vdW": -0.45, "HSE06-D3(BJ)": -0.46, "ωB97M-V": -0.44}, {"member": "Si(110), with one H on each top Si atom", "r²SCAN+rVV10": -0.29, "rev-vdW-DF2": -0.31, "optB88-vdW": -0.42, "HSE06-D3(BJ)": -0.39, "ωB97M-V": -0.37}, {"member": "Si₀.₅Ge₀.₅(100)-(2×1), with one Cl on each dimer atom", "note": "The search for poses also met a reacted state at about -0.5 eV in r²SCAN+rVV10, below the bound molecule and every product on the surface that is given. No path to it is given, so the molecule may be held more firmly than these values and rates suggest.", "r²SCAN+rVV10": -0.35, "rev-vdW-DF2": -0.31, "optB88-vdW": -0.44, "HSE06-D3(BJ)": -0.47, "ωB97M-V": -0.33}, {"member": "Si₀.₅Ge₀.₅(100)-(2×1), with one H on each dimer atom", "note": "Our H-terminated SiGe(100) is taken to keep all its H, but a dimer's loss of H₂ costs only 1.7 eV on average in r²SCAN+rVV10. So a hot face has some bare dimers, whose reactions are left out, and can outweigh those that are given.", "r²SCAN+rVV10": -0.35, "rev-vdW-DF2": -0.35, "optB88-vdW": -0.47, "HSE06-D3(BJ)": -0.49, "ωB97M-V": -0.46}, {"member": "amorphous HfO₂ with 6.7 OH per nm²", "r²SCAN+rVV10": -1.01, "rev-vdW-DF2": -0.88, "optB88-vdW": -1.08, "HSE06-D3(BJ)": -1.22, "ωB97M-V": -1.07}, {"member": "amorphous SiO₂ with 4.1 OH per nm²", "r²SCAN+rVV10": -0.85, "rev-vdW-DF2": -0.81, "optB88-vdW": -1.03, "HSE06-D3(BJ)": -0.98, "ωB97M-V": -0.84}, {"member": "amorphous Si₂N₂O with 1.7 NH₂, 3.4 OH and 3.4 NH per nm²", "r²SCAN+rVV10": -0.54, "rev-vdW-DF2": -0.48, "optB88-vdW": -0.65, "HSE06-D3(BJ)": -0.63, "ωB97M-V": -0.58}, {"member": "amorphous Si₃N₄ with 4.3 NH₂ and 4.3 NH per nm²", "r²SCAN+rVV10": -0.54, "rev-vdW-DF2": -0.47, "optB88-vdW": -0.63, "HSE06-D3(BJ)": -0.65, "ωB97M-V": -0.58}, {"member": "bare Ge(100), with buckled dimers (p(2×2))", "note": "Scissions were searched for within a row of dimers. One across the trough between two rows is given only if a pose fell that way, and its top might be lower, as one molecule's was by 0.25 eV.", "r²SCAN+rVV10": -1.55, "rev-vdW-DF2": -1.26, "optB88-vdW": -1.35, "HSE06-D3(BJ)": -1.7}, {"member": "bare Si₀.₅Ge₀.₅(100), with buckled dimers (p(2×2))", "note": "Scissions were searched for within a row of dimers. One across the trough between two rows is given only if a pose fell that way, and its top might be lower, as one molecule's was by 0.25 eV.", "r²SCAN+rVV10": -1.8, "rev-vdW-DF2": -1.52, "optB88-vdW": -1.61, "HSE06-D3(BJ)": -1.97}, {"member": "dried amorphous SiO₂, with strained, exposed Si and 1.4 free OH per nm²", "rev-vdW-DF2": -1.18, "optB88-vdW": -1.36, "HSE06-D3(BJ)": -1.37, "ωB97M-V": -1.2}]}, {"quantity": "the energy of the fastest reaction's top, from the reactants, in eV", "methods_and_checks": ["Plane-wave PAW DFT on slabs in the DFT code. Learned potentials proposed the structures, r²SCAN+rVV10 converged them, and any other method is a single point on those. Energies have no zero-point terms. The fastest of the searched reactions is taken for each member, by transition-state theory at 250 °C and 10 Pa, so its sort can change along the series. No rate can exceed the gas's collisions with a site. A star marks what is bound to the surface, and an amorphous face is one small patch, whose sites may not be typical. A product can fall back until its by-product leaves, or until a further step uses it up, which is assumed to take a second. An H atom that splits off an arriving molecule on a metal is assumed not to return. This method's transition states missed our check against measurements: r²SCAN+rVV10 put 18 of 19, mostly of small molecules on silicon and metals, lower against the gas than experiments do, and was off by 0.38 eV on average (76% of their mean size, or 3.7 decades in a rate at 250 °C), and rev-vdW-DF2 by 0.30 eV (59%). A second check judged r²SCAN+rVV10's mean errors by pass marks that we fixed beforehand. Its measurements are mostly of small molecules, and its desorptions mostly of weakly bound ones, near 200 K. The 55 free-energy barriers to desorption from metals were 22% off, mostly too high, which passes, but is no better than guessing one value for all (rev-vdW-DF2 was 30% off, mostly too low, and misses). Without Au and Ag r²SCAN+rVV10's error is 32%, which would miss. The 31 on bare oxides and graphite were 18% off, which passes (rev-vdW-DF2 was 29% off, and misses). The 20 prefactors of desorption were 1.5 decades off, mostly too high, which only just passes, but is no better than guessing one value for all. The 16 free-energy barriers to a first reaction on metals were 26% off, mostly too low, which misses (rev-vdW-DF2 was 26% off, mostly too low, and misses). The 14 free-energy barriers to a layer's decomposition on metals were 51% off, mostly too high, which misses, and is no better than guessing one value for all (rev-vdW-DF2 was 50% off, and misses). The worst was four times too high, in a perfect layer that left its fragments no free site, and 3 more layers gave no value. The 10 chances that a precursor reacts at a collision were 4.2 decades off, too high in 8, which misses, and is no better than guessing one value for all (rev-vdW-DF2 was 4.0 decades off, too high in 8, and misses). About half of those references are our estimates from the dose that saturates a face, whereas the calculation is for its best site. The 12 chances that H₂ or CH₄ reacts at a collision with a metal were 1.6 decades off, too high in 12, which passes (rev-vdW-DF2 was 1.0 decades off, too high in 10, and passes). The 43 full layers' densities were 27% off, which misses. On metals the outcome was right for 42 of 43 molecules that react on heating, and 18 of 27 that leave whole, which misses. Another 5 of its slowest cases hadn't ended. No rate was checked for a precursor of Mo, Ru or Hf, on a native oxide, or for any precursor on a layer. These are calculated steps on ideal slabs, and no forecast of whether or where a film grows, even where the methods agree. A rule that we built on such steps called 22 of 50 published cases of selective deposition rightly (44%), where always saying “no selectivity” gets 25."], "members": [{"member": "Ge(100)-(2×1), with one H on each dimer atom", "note": "PH₂(tBu) → PH(tBu)* + H*. Our H-terminated Ge(100) is taken to keep all its H, but a dimer's loss of H₂ costs only 1.3 eV on average in r²SCAN+rVV10. So a hot face has some bare dimers, whose reactions are left out, and can outweigh those that are given.", "r²SCAN+rVV10": 0.7, "rev-vdW-DF2": 0.62, "optB88-vdW": 0.49, "HSE06-D3(BJ)": 0.61, "ωB97M-V": 0.94}, {"member": "Si(100)-(2×1), with one Cl on each dimer atom", "note": "Cl* + PH₂(tBu) → PH(tBu)* + HCl. One of its bonds parts where no saddle was located, so its saddle is that of another stage. Its saddle is very loose, or another motion's.", "r²SCAN+rVV10": 0.79, "rev-vdW-DF2": 0.81, "optB88-vdW": 0.73, "HSE06-D3(BJ)": 0.67, "ωB97M-V": 0.9}, {"member": "Si(100)-(2×1), with one H on each dimer atom", "note": "PH₂(tBu) → PH(tBu)* + H*, opening one of the face's Si–Si bonds. Our H-terminated Si(100) is taken to keep all its H, but a dimer's loss of H₂ costs only 2.2 eV on average in r²SCAN+rVV10. So a hot face has some bare dimers, whose reactions are left out, and can outweigh those that are given.", "r²SCAN+rVV10": 0.79, "rev-vdW-DF2": 0.74, "optB88-vdW": 0.64, "HSE06-D3(BJ)": 0.61, "ωB97M-V": 0.98}, {"member": "Si(110), with one H on each top Si atom", "note": "PH₂(tBu) → PH(tBu)* + H*, opening one of the face's Si–Si bonds.", "r²SCAN+rVV10": 1.29, "rev-vdW-DF2": 1.22, "optB88-vdW": 1.16, "HSE06-D3(BJ)": 1.1, "ωB97M-V": 1.5}, {"member": "Si₀.₅Ge₀.₅(100)-(2×1), with one Cl on each dimer atom", "note": "Cl* + PH₂(tBu) → PH(tBu)* + HCl. The search for poses also met a reacted state at about -0.5 eV in r²SCAN+rVV10, below the bound molecule and every product on the surface that is given. No path to it is given, so the molecule may be held more firmly than these values and rates suggest.", "r²SCAN+rVV10": 0.41, "rev-vdW-DF2": 0.42, "optB88-vdW": 0.31, "HSE06-D3(BJ)": 0.28, "ωB97M-V": 0.29}, {"member": "Si₀.₅Ge₀.₅(100)-(2×1), with one H on each dimer atom", "note": "PH₂(tBu) → PH(tBu)* + H*. Our H-terminated SiGe(100) is taken to keep all its H, but a dimer's loss of H₂ costs only 1.7 eV on average in r²SCAN+rVV10. So a hot face has some bare dimers, whose reactions are left out, and can outweigh those that are given.", "r²SCAN+rVV10": 0.51, "rev-vdW-DF2": 0.47, "optB88-vdW": 0.37, "HSE06-D3(BJ)": 0.38, "ωB97M-V": 0.73}, {"member": "amorphous HfO₂ with 6.7 OH per nm²", "note": "O–H* + PH₂(tBu) → O–PH(tBu)* + H₂. Another reaction is quicker, but mostly turns back (PH₂(tBu) → C₄H₁₀P* + H*, by P–H scission, with the H going to the face's O).", "rev-vdW-DF2": 1.21, "optB88-vdW": 1.09, "HSE06-D3(BJ)": 0.95, "ωB97M-V": 1.3}, {"member": "amorphous SiO₂ with 4.1 OH per nm²", "note": "PH₂(tBu) → C₄H₁₀P* + H*, by P–H scission, with the H going to the face's O, opening one of the face's Si–O bonds. Another proposed path, which might be lower, came to nothing in DFT.", "r²SCAN+rVV10": 1.64, "rev-vdW-DF2": 1.56, "optB88-vdW": 1.49, "HSE06-D3(BJ)": 1.57, "ωB97M-V": 1.86}, {"member": "amorphous Si₂N₂O with 1.7 NH₂, 3.4 OH and 3.4 NH per nm²", "note": "PH₂(tBu) → C₄H₁₀P* + H*, by P–H scission, with the H going to the face's N or O, opening one of the face's Si–N bonds.", "r²SCAN+rVV10": 1.21, "rev-vdW-DF2": 1.37, "optB88-vdW": 1.22, "HSE06-D3(BJ)": 1.11, "ωB97M-V": 1.38}, {"member": "amorphous Si₃N₄ with 4.3 NH₂ and 4.3 NH per nm²", "note": "PH₂(tBu) → C₄H₁₀P* + H*, by P–H scission, with the H going to the face's N, opening one of the face's Si–N bonds.", "r²SCAN+rVV10": 1.21, "rev-vdW-DF2": 1.15, "optB88-vdW": 1.1, "HSE06-D3(BJ)": 1.05, "ωB97M-V": 1.3}, {"member": "bare Ge(100), with buckled dimers (p(2×2))", "note": "PH₂(tBu) → PH(tBu)* + H*. Scissions were searched for within a row of dimers. One across the trough between two rows is given only if a pose fell that way, and its top might be lower, as one molecule's was by 0.25 eV.", "r²SCAN+rVV10": -0.66, "rev-vdW-DF2": -0.37, "optB88-vdW": -0.4, "HSE06-D3(BJ)": -0.69}, {"member": "bare Si₀.₅Ge₀.₅(100), with buckled dimers (p(2×2))", "note": "PH₂(tBu) → PH(tBu)* + H*. Scissions were searched for within a row of dimers. One across the trough between two rows is given only if a pose fell that way, and its top might be lower, as one molecule's was by 0.25 eV.", "r²SCAN+rVV10": -0.92, "rev-vdW-DF2": -0.65, "optB88-vdW": -0.7, "HSE06-D3(BJ)": -0.96}, {"member": "dried amorphous SiO₂, with strained, exposed Si and 1.4 free OH per nm²", "note": "PH₂(tBu) → C₄H₁₀P* + H*, by P–H scission, with the H going to the face's O, opening one of the face's Si–O bonds.", "r²SCAN+rVV10": -0.3, "rev-vdW-DF2": -0.27, "optB88-vdW": -0.45, "HSE06-D3(BJ)": -0.39, "ωB97M-V": -0.1}]}, {"quantity": "the fastest reaction's barrier from the bound molecule, in eV"}, {"quantity": "the fastest reaction's effective free-energy barrier G at 250 °C and 10 Pa, in eV, such that its rate for a site is (kT/h) exp(−G/kT)"}]}